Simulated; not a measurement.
{"step": "CH4* → CH3* + H*", "face": "TiSi(210)", "about": "Part of a network of reactions for the thermal atomic layer deposition of TiSi on itself. The slab was cut from the crystal at rev-vdW-DF2's lattice (a = 6.520, b = 3.632, c = 4.994 Å), and is 8.2 Å thick, with its lowest 56% of atoms held and Si outermost. In rev-vdW-DF2 it had the lowest surface energy of 38 endings of 9 low-index faces that aren't polar, each in its smallest cell, at chemical potentials midway between those of the film's equilibria with its two neighbouring solids. In rev-vdW-DF2's tests of this slab with Cl, CO and an adatom, a finer k-mesh than the energies' moved an energy of adsorption by up to 0.005 eV (0.3%), a wider cell (where the site was the same) by 0.006 eV (0.4%), and more held layers by 0.03 eV (1.6%), where the percentages are of those energies' mean size.", "method": "Plane-wave PAW DFT in our DFT code. rev-vdW-DF2 made the structures and vibrations, from starts that learned potentials proposed, and r²SCAN+rVV10, optB88-vdW and RPBE are single points on those structures. optB88-vdW is close kin to rev-vdW-DF2, so their agreement shows little, and RPBE has no dispersion, so it binds large fragments too weakly. A star marks what is adsorbed. Each fragment is alone in its cell on a clean face, where a film that grows is crowded and rough. Energies are electronic, with no zero-point energy unless they say so. The slab is Ti32Si32, with its lowest 36 atoms held, in a cell of 0.97 nm² by 25 Å, with a dipole correction. Its k-mesh is 2×2 shifted for structures and 3×3 shifted for energies, which are extrapolated from a Gaussian smearing of 0.2 eV. Each energy had a search for lower electronic states. rev-vdW-DF2's also tested for a magnet, and the other methods have spin only where it found one. Wavenumbers are with the slab held still, so by the reduced mass the stretch of a bond to one of its atoms is too low, by up to about half where that atom is much the lighter. Reactants and products are each at their lowest found, and apart, from runs that aren't among those timed here. Free molecules and solids were relaxed in rev-vdW-DF2 too, in cells and meshes of their own, and each method has one cutoff for them and the slab. Atoms count as bonded within 1.22 times the sum of their covalent radii plus 0.1 Å, and hollows of different stacking aren't told apart.", "search": "The learned potential PET-MAD began 18 scans and 40 guesses with the bonds half made, and refined the lowest, which it also tried at 24 other places. Another learned potential climbed from 32 copies of the lowest tops. DFT tried 4 of the lowest paths, and a lower one may exist. Moves between sites and conformers are taken to be faster than the step. One calculator jumped between all these structures, which is the likely cause of any warning on its trajectory's energy.", "known_errors": ["Against 15 barriers of small molecules on Ru, Rh, Ir and NiAl, derived from measurements (three are those of functionals that match molecular beams, one of them RPBE), the mean absolute error was 0.41 eV (46% of the mean size) in rev-vdW-DF2, 0.50 (55%) in r²SCAN+rVV10, 0.35 (39%) in optB88-vdW and 0.16 (18%) in RPBE. On average rev-vdW-DF2 put the 7 from the gas 0.56 eV (77%) too low, the 5 splittings on the surface 0.29 eV (31%) too low and the 3 recombinations 0.28 eV (22%) too high. In rev-vdW-DF2, 29 differences between them of over 0.2 eV (0.87 on average) were 58% off, and 86% had the right sign. So rev-vdW-DF2 missed our pass mark (0.2 eV and 25%, with differences under 50% off and 85% right in sign). RPBE met it. Trends between faces are barely tested. No measured case had a halogen, a precursor or a large ligand, or was on Mo or a silicide.", "A random 162 steps were searched again on PET-MAD alone, about three times as hard and from another seed. In rev-vdW-DF2 its top was over 0.1 eV lower (about 14% of a typical barrier) in 24, and that much higher in 11. Only 10 of the lower ones were converged saddles that lead to the products, and those were at most 0.5 eV lower.", "As a test of the program alone, VASP made r²SCAN+rVV10 single points on the same structures for 1099 steps of smaller fragments without spin. Its barriers differed from our DFT code's by a mean 0.004 eV (0.6% of their mean size), and by at most 0.03."], "outcome": "The top is a saddle that was converged on DFT's forces, with a negative curvature along its mode. DFT relaxations from its two sides gave the structures before and after it. Those could stop at 0.05 eV/Å, so either may be a shelf and no true minimum.", "top_above_the_reactants_eV": {"rev-vdW-DF2": 1.13, "r²SCAN+rVV10": 1.2, "optB88-vdW": 1.18, "RPBE": 1.3, "range": "0.17 eV, 14% of their mean size (0.07 eV without RPBE)"}, "top_above_the_free_molecule_eV": {"rev-vdW-DF2": 0.88, "r²SCAN+rVV10": 0.91, "optB88-vdW": 0.91, "RPBE": 1.42, "range": "0.54 eV, 52% of their mean size (0.03 eV without RPBE)", "signs": "agree"}, "reaction_energy_eV": {"rev-vdW-DF2": 0.4, "r²SCAN+rVV10": 0.43, "optB88-vdW": 0.48, "RPBE": 0.74, "range": "0.34 eV, 66% of their mean size (0.08 eV without RPBE)", "signs": "agree"}, "rates": {"about": "By transition-state theory, at kT/h over the highest in free energy of the top and the two sides, with no tunnelling, diffusion or count of equivalent paths. Where two fragments meet, a constant is per site, and is to be multiplied by both coverages. The adsorbate's atoms vibrate harmonically on a rigid slab, with imaginary modes and those under 50 cm⁻¹ raised to that, which understates the entropy of what is loosely bound.", "°C": [200, 300, 400], "forward": {"rev-vdW-DF2_zero_point_change_to_the_top_eV": -0.17, "rev-vdW-DF2_prefactor_over_the_top_at_300_°C_per_s": "6.8e+11", "log10_rate_constant_per_s": {"rev-vdW-DF2": [1.5, 3.3, 4.6], "r²SCAN+rVV10": [0.8, 2.7, 4.1], "optB88-vdW": [1.0, 2.9, 4.3], "RPBE": [-0.2, 1.9, 3.4], "range": [1.7, 1.4, 1.2], "range_without_RPBE": [0.7, 0.6, 0.5]}}, "backward": {"rev-vdW-DF2_zero_point_change_to_the_top_eV": -0.06, "rev-vdW-DF2_prefactor_over_the_top_at_300_°C_per_s": "4.4e+13", "log10_rate_constant_per_s": {"rev-vdW-DF2": [6.3, 7.7, 8.6], "r²SCAN+rVV10": [5.9, 7.4, 8.4], "optB88-vdW": [6.7, 8.0, 8.9], "RPBE": [8.2, 9.3, 10.0], "range": [2.3, 1.9, 1.6], "range_without_RPBE": [0.8, 0.6, 0.5]}}, "from_the_gas": {"about": "Of an ideal gas that is trapped at every collision, and then either leaves or takes this step, on 15 sites a nm².", "collisions_per_site_and_s_at_10_Pa": [20000.0, 18000.0, 17000.0], "log10_chance_per_collision": {"rev-vdW-DF2": [-10.4, -8.9, -7.8], "r²SCAN+rVV10": [-10.7, -9.2, -8.0], "optB88-vdW": [-10.7, -9.1, -8.0], "RPBE": [-16.1, -13.6, -11.8], "range": [5.7, 4.7, 4.0], "range_without_RPBE": [0.3, 0.3, 0.2]}}}, "in_rev-vdW-DF2": {"apart": {"CH4*": "no bond to the slab", "CH3*": "C to 1 Si and 2 Ti; H to 1 Ti", "H*": "H to 1 Si and 2 Ti"}, "along_the_path": {"before": {"eV_against_the_top_on_the_structures_mesh": -1.14, "parting_C1–H4_Å": 1.11, "bonded": "no bond to the slab"}, "top": {"eV_against_the_top_on_the_structures_mesh": 0.0, "parting_C1–H4_Å": 1.69, "bonded": "C to 1 Ti; H to 1 Ti"}, "after": {"eV_against_the_top_on_the_structures_mesh": -0.25, "parting_C1–H4_Å": 2.44, "bonded": "C to 1 Ti; H to 1 Si and 2 Ti"}}, "at_the_top": {"bonds_to_the_slab_Å": {"C1–Ti(s)": [2.23], "H4–Ti(s)": [1.81]}, "own_bonds_Å": {"C1–H2": 1.1, "C1–H3": 1.11, "C1–H5": 1.1}, "bader_charge_e": -0.57, "bader_charges_e": {"C1": -0.34, "H2": 0.02, "H3": -0.0, "H4": -0.26, "H5": 0.02}, "work_function_eV": {"clean": 4.59, "with_it": 4.49}, "d_band_centre_of_the_bonded_atoms_when_clean_eV": 0.99, "largest_move_of_a_slab_atom_Å": 0.23, "wavenumbers_cm-1": "951i 131 169 183 338 468 612 749 1118 1331 1397 1517 2844 3008 3056", "structure_Å": "C1 0.00 0.00 1.95; H2 -0.77 -0.55 2.50; H3 -0.16 1.09 2.12; H4 -0.50 -0.90 0.61; H5 1.00 -0.29 2.30; Ti(s) 0.05 0.62 -0.19"}}, "notes": ["In RPBE the reactant lies above the free molecule at this structure, so that method's rates here mean little.", "No barrier was sought between the gas and its adsorbed state."], "run_times": ["a search for a fragment's poses with the learned potential PET-MAD (69 atoms): 186 s on 16 vCPUs (Intel Xeon).", "a search for a step's saddles with the learned potential PET-MAD (69 atoms): 536 s on 16 vCPUs (Intel Xeon).", "rev-vdW-DF2 search for a saddle and its ends in our DFT code, with the learned potential PET-MAD choosing the steps, 2 runs (69 atoms): 520 to 532 s each on 16 vCPUs (AMD EPYC, Intel Xeon).", "rev-vdW-DF2 relaxation of a slab in our DFT code (64 atoms): 52 s on 16 vCPUs (Intel Xeon).", "rev-vdW-DF2 single point on a slab in our DFT code, with a search for lower electronic states, 3 runs (64 to 69 atoms): 60 to 301 s each on 16 vCPUs (AMD EPYC, Intel Xeon).", "r²SCAN+rVV10 single point on a slab in our DFT code, with a search for lower electronic states, 2 runs (64 to 69 atoms): 240 to 346 s each on 16 vCPUs (Intel Xeon).", "optB88-vdW single point on a slab in our DFT code, with a search for lower electronic states, 2 runs (64 to 69 atoms): 72 to 93 s each on 16 vCPUs (Intel Xeon).", "RPBE single point on a slab in our DFT code, with a search for lower electronic states, 2 runs (64 to 69 atoms): 25 to 32 s each on 16 vCPUs (AMD EPYC, Intel Xeon).", "searches for saddles and their ends with a learned potential, and not DFT (69 atoms): 19 s on one shared H100.", "rev-vdW-DF2 force constants of an adsorbate by finite differences in our DFT code (69 atoms): 514 s on 16 vCPUs (Intel Xeon)."]}